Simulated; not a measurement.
{"subject": "Zn₂SnO₄ with Zr on 25% of the Sn sites (3.1×10²¹ cm⁻³)", "series": ["Dopants on 25% of the Sn sites of Zn₂SnO₄ (3.1×10²¹ cm⁻³)", "Zr on Sn in Zn₂SnO₄"], "host": {"name": "Zn₂SnO₄", "space_group": "P4_122", "conventional_vectors_ang": {"a": [6.133, 0.0, 0.0], "b": [0.0, 6.133, 0.0], "c": [0.0, 0.0, 8.615]}, "about": "Its lattice was relaxed beforehand in our DFT code, with r²SCAN. It's an inverse spinel with its octahedral Zn and Sn ordered.", "conduction_edge_at": "Γ", "valence_edge_at": "0.56 of the way from Γ to Z"}, "cell": {"about": "One neutral dopant in a periodic cell with the undoped lattice, so the dopants form an ordered array, all of them substitutional, with no pairs, clusters or compensating defects. It doesn't show whether so much can be dissolved, or how much of it would be active in a real sample. In particular, one neutral dopant can't form a negative DX centre by taking another's electron.", "formula": "Zn8Sn3O16Zr", "nearest_dopants_apart_ang": 6.1, "vectors_ang": [[6.133, 0.0, 0.0], [0.0, 6.133, 0.0], [0.0, 0.0, 8.615]]}, "structure": {"method": "r²SCAN in VASP 6.6.1 (our patched build), on a k-mesh of 4×4×4, shifted off Γ, with our own optimiser. PBEsol first relaxed 6 starts with no symmetry in a cell of 56 atoms: the dopant on its site, with its neighbours moved out or in, with a bond broken in either of two ways, and shaken. r²SCAN then relaxed the lowest few there, each with the symmetry that it nearly had, and the best once more with no symmetry and a bond stretched. The lowest, and up to three others that might be lower at this concentration, were then relaxed in this cell. A form with less symmetry is taken only if it's lower by about 0.03 eV. In r²SCAN, a dopant whose valence differs from the replaced atom's began with a moment, and unless one is given lost it, or was lower without it. A hybrid's own relaxation, which wasn't run, might trap a carrier that this leaves free.", "site": "Sn site, beside 6 O", "point_group": "2", "keeps_the_site's_symmetry": true, "dopant's_move_ang": 0.11, "bonds_ang": ["O 2.017", "O 2.017", "O 2.106", "O 2.106", "O 2.202", "O 2.202"], "the_replaced_atom's_bonds_ang": ["O 2.035", "O 2.035", "O 2.080", "O 2.080", "O 2.112", "O 2.112"], "atoms_near_the_dopant_ang": ["Zr 0.000 0.000 0.000", "O 1.536 -1.306 0.041", "O -1.535 -1.306 -0.041", "O 0.123 0.274 2.085", "O -0.123 0.274 -2.085", "O -1.501 1.608 -0.093", "O 1.501 1.608 0.093", "Zn 1.710 -1.316 2.171", "Zn -1.710 -1.316 -2.171"]}, "lattice_strain": {"method": "r²SCAN in VASP 6.6.1 (our patched build): the doped cell's stress, less the undoped cell's and corrected for the plane waves' cutoff and the forces left on its atoms, over the host's stiffness. This is the strain that would free the cell, to first order, averaged over the dopant's orientations. It includes the free carriers' own effect. The bands below are at the undoped lattice, and the gap's further change is the undoped host's under this strain, in r²SCAN.", "known_error": "Against measured lattices, for 17 dopants in Si, Ge, diamond, GaAs, GaSb and two oxides, the median error in the strain over the dopants' density was 0.25 Å³, or 9%, with every sign right, which passed our check. In those oxides, Nb's in SrTiO₃ was 1% too large, and Sn's in In₂O₃ 37% too small. It has no layered host.", "mean_linear_strain_percent": 0.174, "by_axis_percent": {"across c": 0.243, "along c": 0.036}, "linear_strain_over_the_dopants'_density_ang3": 0.56, "gap's_further_change_eV": -0.017}, "bands": {"method": "Each method is a self-consistent run in VASP 6.6.1 (our patched build) on the structure above, with a Gaussian smearing of 0.08 eV and no spin–orbit coupling. Our own script unfolds its orbitals by projecting them on the host's Bloch states. A doped cell's band edge is where most of the weight of the host's edge state has gone, so the dopant's own states may lie in the gap beyond it. Where the dopant splits degenerate states, an edge or valley is the mean of those that fold onto one k-point of the cell. Changes are from the same cell with no dopant, and an edge's own shift is against the mean potential at the cores of the host's atoms beyond the dopant's neighbours. A share on an atom is that of the weight within all the atoms' spheres. Carriers count as free where over half of their orbital (or 35%, if that gives a whole number of them) lies on the host's few states nearest the edge, or nearly all on its nearest dozen, and the edge itself holds some. Two filled orbitals that share one such state evenly count as one. The plane waves reach 430 eV, with the PAW files O_GW, Sn_d, Zn_GW and Zr_sv. Levels are from the doped cell's valence edge, and their ranges are over the k-points that were run. The dopant's own are the states with over a quarter of their weight on it, within the energies that were looked at.", "known_error": "It missed our check on the differences between one host's dopants. In our tests on F in ZnO and Al in Si, a cutoff of 620 eV with finer grids moved the meta-GGAs' change of gap, Fermi level and mass by at most 1%. For Al in 54 atoms of Si, a finer k-mesh moved HSE06's by 3%, 1% and under 1%. The array's shape matters. For 147 dopants in two shapes of cell, scaled to one concentration, r²SCAN's change of gap differed by a median of 0.012 eV (28% of it), and for one in ten by over 0.04 eV, or more than its own size.", "HSE06, a screened hybrid": {"k_mesh": "3×3×3, through Γ", "spin": "It was run without spin.", "outcome": "It gives no free carriers.", "undoped_gap_eV": 3.228, "gap_change_eV": 0.329, "conduction_edge": {"shift_eV": 0.318, "weight_kept_percent": 88, "on_the_dopant_percent": 1.2}, "valence_edge": {"shift_eV": -0.012, "weight_kept_percent": 98, "on_the_dopant_percent": 0.2}, "gap_between_the_cell's_filled_and_empty_bands_at_the_k_points_run_eV": 3.527, "conduction_band_at_the_level_that_one_electron_for_each_dopant_would_reach": {"slope_over_the_undoped_band's": 1.03, "with_only_the_seven_nearest_put_down_to_the_array": 1.03, "with_the_array's_own_slowing": 0.94, "weight_kept_percent": 87, "on_the_dopant_percent": 2.3, "mostly_in_its_shell": "d", "on_the_replaced_atom_when_undoped_percent": 6.1}, "dopant's_own_levels": [{"shell": "d", "lies": "in the conduction band", "mean_eV": 6.6, "range_eV": [5.97, 7.13], "filled_percent": 0, "on_the_dopant_percent": 62}], "energies_looked_at_eV": [-1.1, 7.1]}, "r²SCAN, a meta-GGA": {"k_mesh": "6×6×6, shifted off Γ", "spin": "It was run without spin.", "outcome": "It gives no free carriers.", "undoped_gap_eV": 2.006, "gap_change_eV": 0.341, "conduction_edge": {"shift_eV": 0.319, "weight_kept_percent": 88, "on_the_dopant_percent": 1.3}, "valence_edge": {"shift_eV": -0.022, "weight_kept_percent": 98, "on_the_dopant_percent": 0.2}, "gap_between_the_cell's_filled_and_empty_bands_at_the_k_points_run_eV": 2.312, "conduction_band_at_the_level_that_one_electron_for_each_dopant_would_reach": {"slope_over_the_undoped_band's": 1.03, "with_only_the_seven_nearest_put_down_to_the_array": 1.03, "with_the_array's_own_slowing": 0.94, "weight_kept_percent": 87, "on_the_dopant_percent": 2.5, "mostly_in_its_shell": "d", "on_the_replaced_atom_when_undoped_percent": 5.5}, "dopant's_own_levels": [{"shell": "d", "lies": "in the conduction band", "mean_eV": 5.23, "range_eV": [4.66, 5.8], "filled_percent": 0, "on_the_dopant_percent": 62}], "energies_looked_at_eV": [-1.1, 5.8]}, "TASK, a meta-GGA made for band gaps": {"k_mesh": "6×6×6, shifted off Γ", "spin": "It was run without spin.", "outcome": "It gives no free carriers.", "undoped_gap_eV": 2.893, "gap_change_eV": 0.36, "conduction_edge": {"shift_eV": 0.333, "weight_kept_percent": 88, "on_the_dopant_percent": 1.2}, "valence_edge": {"shift_eV": -0.026, "weight_kept_percent": 98, "on_the_dopant_percent": 0.2, "split_between": [{"shift_eV": -0.042, "weight_percent": 68}, {"shift_eV": 0.01, "weight_percent": 30}]}, "gap_between_the_cell's_filled_and_empty_bands_at_the_k_points_run_eV": 3.217, "conduction_band_at_the_level_that_one_electron_for_each_dopant_would_reach": {"slope_over_the_undoped_band's": 1.03, "with_only_the_seven_nearest_put_down_to_the_array": 1.03, "with_the_array's_own_slowing": 0.92, "weight_kept_percent": 84, "on_the_dopant_percent": 3.6, "mostly_in_its_shell": "d", "on_the_replaced_atom_when_undoped_percent": 6.4}, "dopant's_own_levels": [{"shell": "d", "lies": "in the conduction band", "mean_eV": 5.81, "range_eV": [5.11, 6.4], "filled_percent": 0, "on_the_dopant_percent": 66}], "energies_looked_at_eV": [-1.0, 6.8]}, "LAK, a meta-GGA made for gaps and bonding": {"k_mesh": "6×6×6, shifted off Γ", "spin": "It was run without spin.", "outcome": "It gives no free carriers.", "undoped_gap_eV": 2.266, "gap_change_eV": 0.337, "conduction_edge": {"shift_eV": 0.314, "weight_kept_percent": 88, "on_the_dopant_percent": 1.3}, "valence_edge": {"shift_eV": -0.022, "weight_kept_percent": 98, "on_the_dopant_percent": 0.2}, "gap_between_the_cell's_filled_and_empty_bands_at_the_k_points_run_eV": 2.569, "conduction_band_at_the_level_that_one_electron_for_each_dopant_would_reach": {"slope_over_the_undoped_band's": 1.02, "with_only_the_seven_nearest_put_down_to_the_array": 1.02, "with_the_array's_own_slowing": 0.94, "weight_kept_percent": 87, "on_the_dopant_percent": 2.7, "mostly_in_its_shell": "d", "on_the_replaced_atom_when_undoped_percent": 5.7}, "dopant's_own_levels": [{"shell": "d", "lies": "in the conduction band", "mean_eV": 5.33, "range_eV": [4.6, 5.87], "filled_percent": 0, "on_the_dopant_percent": 67}], "energies_looked_at_eV": [-1.1, 6.1]}, "agreement": "The methods agree on the number of free carriers. At the undoped lattice the gap widens in HSE06, r²SCAN, TASK and LAK."}, "run_times": ["PBEsol relaxation of a doped cell in VASP, 6 runs (56 atoms): 264 to 667 s each on 8 vCPUs (AMD EPYC, Intel Xeon).", "r²SCAN relaxation of a doped cell in VASP, 2 runs (56 atoms): 1,390 to 2,371 s each on 32 vCPUs (AMD EPYC).", "r²SCAN relaxation of a doped cell in VASP (28 atoms): 533 s on 16 vCPUs (Intel Xeon).", "r²SCAN stress of the doped cell in VASP (28 atoms): 633 s on 16 vCPUs (Intel Xeon).", "r²SCAN stress of the undoped cell in VASP (28 atoms): 260 s on 16 vCPUs (Intel Xeon).", "r²SCAN bands of the doped cell in VASP (28 atoms): 852 s on 16 vCPUs (AMD EPYC).", "r²SCAN bands of the undoped cell in VASP (28 atoms): 406 s on 16 vCPUs (AMD EPYC).", "TASK bands of the doped cell in VASP (28 atoms): 1,019 s on 16 vCPUs (AMD EPYC).", "TASK bands of the undoped cell in VASP (28 atoms): 573 s on 16 vCPUs (Intel Xeon).", "LAK bands of the doped cell in VASP (28 atoms): 842 s on 16 vCPUs (AMD EPYC).", "LAK bands of the undoped cell in VASP (28 atoms): 308 s on 16 vCPUs (Intel Xeon).", "HSE06 bands of the doped cell in VASP (28 atoms): 4,899 s on 32 vCPUs (Intel Xeon).", "HSE06 bands of the undoped cell in VASP (28 atoms): 2,607 s on 32 vCPUs (AMD EPYC)."]}